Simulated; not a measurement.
{"formula": "Fe6CoPd5", "space_group": "Immm", "property": "magnetocrystalline anisotropy and orbital moments", "method": {"name": "r²SCAN with spin–orbit coupling, in the projected form, by second variation, summed by tetrahedra, without the spins' canting", "program": "dft", "known_error": "On 20 ferromagnetic metals in our tests, given their measured structures and orders, it had the measured easy direction for 16 and the anisotropy constant within a factor of two for 10, but another order can reverse its sign. r²SCAN has no unique form for spins that can tilt. On 60 random magnets with small cells, in the DFT code but with smearing, older PAW data and coarser k-meshes, the spin–orbit part in its multicollinear form, which we trust less, differed from the projected form's by a median of 21%, and had the other sign for 6."}, "notes": ["The anisotropy field is 2K/M, the magnetic hardness is √(K/μ₀M²), and the bound on the energy product is for a coercivity as large as that field.", "The anisotropy is for 0 K, and includes the dipolar energy. We haven't tested the orbital moments against measurements.", "An element's sites are numbered as they come in the structure.", "The remaining notes are on the crystal's structure and ground state.", "r²SCAN puts the magnetic metals Cr, Fe and Co too low in energy beside many of their compounds, so one that has been made can seem unstable, most of all where that element is among its competing phases.", "r²SCAN can give a metal moments that are too large, or that the real one lacks, and can choose the wrong order."], "structure": {"cell": {"a": 3.873, "b": 7.223, "c": 11.462}, "sites": [["Fe", "4g", 0, 0.2386, 0], ["Fe", "8l", 0, 0.2589, 0.341], ["Co", "2b", 0, 0.5, 0.5], ["Pd", "2c", 0.5, 0.5, 0], ["Pd", "4i", 0, 0, 0.1704], ["Pd", "4j", 0.5, 0, 0.3353]], "relaxed_in": "r²SCAN", "starting_structure": "a calculated one from the Alexandria database"}, "values": {"anisotropy_constant_MJ_per_m3": 0.53, "anisotropy_energy_meV_per_magnetic_atom": 0.076, "easy_axis": "b", "hard_axis": "a", "direction_is_clear_of_the_k_point_error": true, "anisotropy_field_T": 0.83, "magnetic_hardness_parameter": 0.51, "bound_on_the_energy_product_kJ_per_m3": 517, "spin_magnetisation_T": 1.61, "orbital_moments_μB": {"spins along b": {"Fe1": 0.064, "Fe2": 0.064, "Co": 0.069, "Pd1": 0.03, "Pd2": 0.031, "Pd3": 0.033}, "spins along c": {"Fe1": 0.054, "Fe2": 0.059, "Co": 0.069, "Pd1": 0.031, "Pd2": 0.034, "Pd3": 0.033}}}, "ground_state": {"method": "r²SCAN", "program": "dft", "energy_above_hull_meV_per_atom": 59, "magnetic_order": "ferromagnetic"}, "notes_on_the_results": {"notes": ["Spin–orbit coupling is added to the collinear state by second variation. In r²SCAN the spin moments within atomic spheres are Fe1 3.18, Fe2 3.26, Co 1.91, Pd1 0.34, Pd2 0.36, Pd3 0.36 μB. The magnetic atoms are taken to be those of Fe1, Fe2 and Co.", "The easiest direction is b. Spins along c cost 0.076 meV per magnetic atom more, and along a, the hardest, 0.089. The barrier between the first two is K = 0.53 MJ/m³, to within about 0.03 from the k-points and how they are summed.", "In meV per magnetic atom, the energy along c less that along b is made of +0.109 from spin–orbit coupling in second variation with smearing, −0.005 from removing the smearing and −0.028 from the dipolar fields between the atoms (without a sample's shape). Half the change in each element's spin–orbit energy is Fe +0.039, Co +0.023, Pd +0.041. That splits what two elements cause together equally between them, and would add up to the first part if second order were exact.", "Orbital moments are means over a site's atoms, projected on orthogonalised (Löwdin) atomic orbitals, in second variation, and positive where parallel to the atom's spin.", "The dipolar part is summed over the spin density of the run without spin–orbit coupling. It leaves out each atom's field on itself, taking an atom to be all the points that lie nearest to it. With touching spheres as the atoms, it would be −0.027 meV per magnetic atom, in place of −0.028.", "In its projected form, r²SCAN sees the spin density only along the direction that is being tested, so a tilt of the spins away from that direction has no exchange field. Symmetry lets the spins cant when they lie along some of these directions. The projected form leaves out the energy of that canting, which can exceed the whole anisotropy, and reverse its sign.", "The finest k-mesh has 3,000 points. The directions' energies are summed on it by tetrahedra, which have no smearing but converge more slowly with the k-mesh. The density, the spin and orbital moments and the elements' shares have a Gaussian smearing of 0.1 eV. The PAW data and the cutoff, of 561 eV, are the defaults of the DFT code."]}, "run_times": {"this_property": ["r²SCAN single point (12 atoms, 375 k-points, spin-polarised): 43 s on 8 vCPUs (Intel Xeon).", "NumPy and SciPy, dipolar sum over the spin density: 6 s on 8 vCPUs (Intel Xeon).", "r²SCAN single point with force-theorem magnetic anisotropy, continued from the converged state (12 atoms, 375 k-points, 3,000-point k-mesh for the non-self-consistent bands, spin-polarised): 7.8 min on 8 vCPUs (Intel Xeon).", "Together these used 69 vCPU-minutes."]}}